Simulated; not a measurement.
{"formula": "C16H17AlBrNS", "space_group": "P-1", "property": "effective masses", "method": {"name": "r²SCAN+rVV10 without spin–orbit coupling or phonons, as the bare bands' conductivity masses, averaged over each edge's carriers at 300 K", "program": "The DFT code and BoltzTraP2 26.3.1"}, "notes": ["A carrier's mass is the harmonic mean over directions.", "The distance to the next band is the least at one k-point, among the states within 0.1 eV of the edge.", "A density-of-states mass gives the effective density of states at 300 K, and can lie under the conductivity mass where a band isn't parabolic.", "Values are capped at 50 mₑ. A heavier mass is only rough, and the interpolation's noise can make it far too light.", "Coordinates of k are in the reciprocal axes of the conventional cell.", "The remaining notes are on the crystal's structure and ground state.", "In a crystal of molecules, the gap in r²SCAN+rVV10 was typically 35 to 45% narrower than by G₀W₀ in our tests."], "caution": "Some of these results are doubtful; see the notes after them.", "structure": {"cell": {"a": 9.58, "b": 9.73, "c": 10.137, "alpha": 63.87, "beta": 75.26, "gamma": 64.61}, "sites": [["N", "2i", 0.2319, 0.2383, 0.0553], ["H", "2i", 0.0275, 0.5871, 0.3596], ["H", "2i", 0.0696, 0.8633, 0.3018], ["H", "2i", 0.0644, 0.4707, 0.1753], ["H", "2i", 0.0221, 0.9749, 0.1175], ["H", "2i", 0.1443, -0.029, 0.4862], ["H", "2i", 0.0773, 0.1619, 0.9162], ["H", "2i", 0.1545, 0.5618, 0.8395], ["H", "2i", 0.1671, 0.6784, 0.9255], ["H", "2i", 0.0901, 0.1779, 0.4609], ["H", "2i", 0.2143, 0.73, 0.7353], ["H", "2i", 0.1946, 0.0832, 0.7003], ["H", "2i", 0.2165, 0.8757, 0.1575], ["H", "2i", 0.2782, 0.0712, 0.4016], ["H", "2i", 0.3916, 0.8448, 0.3045], ["H", "2i", 0.4586, 0.0745, 0.5946], ["H", "2i", 0.4438, 0.7441, 0.785], ["H", "2i", 0.4813, 0.6272, 0.6008], ["Al", "2i", 0.079, 0.1465, 0.2196], ["C", "2i", 0.1014, 0.9466, 0.1945], ["C", "2i", 0.1326, 0.6872, 0.826], ["C", "2i", 0.1425, 0.5131, 0.3288], ["C", "2i", 0.1563, 0.0882, 0.4093], ["C", "2i", 0.1636, 0.4471, 0.2258], ["C", "2i", 0.1935, 0.1573, 0.8703], ["C", "2i", 0.2597, 0.1139, 0.7494], ["C", "2i", 0.2711, 0.4833, 0.3913], ["C", "2i", 0.2791, 0.1963, 0.9321], ["C", "2i", 0.3123, 0.3524, 0.1849], ["C", "2i", 0.3332, 0.2844, 0.0763], ["C", "2i", 0.4095, 0.1095, 0.689], ["C", "2i", 0.4201, 0.393, 0.3502], ["C", "2i", 0.4269, 0.1986, 0.8661], ["C", "2i", 0.4403, 0.3283, 0.2463], ["C", "2i", 0.4944, 0.1537, 0.745], ["S", "2i", 0.4973, 0.2688, 0.9551], ["Br", "2i", 0.2412, 0.5659, 0.538]], "relaxed_in": "r²SCAN+rVV10", "starting_structure": "a measured one from the Crystallography Open Database"}, "values": {"electron_mass_mₑ": 5.2, "electron_masses_by_direction_mₑ": {"at 8° from [011]": 2.6, "at 11° from [01−1]": 5.8, "at 3° from the normal to the bc plane": "over 50"}, "electron_density_of_states_mass_mₑ": 6.1, "effective_density_of_conduction_states_at_300_K_per_cm3": 3.8e+20, "conduction_bottom_at": "zone-boundary point k = (0, 0.5, 0)", "distance_to_the_next_conduction_band_eV": 0.03, "hole_mass_mₑ": 47, "hole_masses_by_direction_mₑ": {"at 19° from c": 21, "at 22° from the normal to the ac plane": "over 50", "at 21° from [11−1]": "over 50"}, "hole_density_of_states_mass_mₑ": 17, "effective_density_of_valence_states_at_300_K_per_cm3": 1.7e+21, "valence_top_at": "near k = (0.2, 0.28, 0.58)", "distance_to_the_next_valence_band_eV": 0.01}, "ground_state": {"method": "r²SCAN+rVV10", "program": "dft", "energy_above_hull_meV_per_atom": 245, "magnetic_order": "none"}, "notes_on_the_results": {"notes": ["Electrons, whose edge lies at the zone-boundary point k = (0, 0.5, 0): 2.61 mₑ at 8° from [011], 5.76 at 11° from [01−1] and 56 at 3° from the normal to the bc plane, with a harmonic mean of 5.22. Their density-of-states mass, with all bands and valleys, is 6.12 mₑ. At the edge's own wavevector, the next band lies 0.18 eV higher. Among the states within 0.1 eV of the edge, that vertical distance falls to about 0.03 eV.", "Holes, whose edge lies at a point near k = (0.2, 0.28, 0.58): 21.0 mₑ at 19° from c, 98 at 22° from the normal to the ac plane and 180 at 21° from [11−1], with a harmonic mean of 47.5. Their density-of-states mass, with all bands and valleys, is 16.5 mₑ. At the edge's own wavevector, the next band lies 0.08 eV lower. Among the states within 0.1 eV of the edge, that vertical distance falls to about 0.01 eV.", "HSE06 puts the valence top at Γ, so the holes' masses may differ from these."], "on_the_method": {"known_error": "We have no test on crystals of molecules or on bands as narrow as its electrons' and holes', whose masses depend strongly on the functional, and whose real carriers often hop as small polarons."}}, "run_times": {"this_property": ["r²SCAN+rVV10 single point with band energies, 5 runs (74 atoms, 3×3×3 k-mesh): from 25 s (bands at 2 k-points) to 2.0 min (bands at 320 k-points) on 16 vCPUs (Intel Xeon), summing to 6.1 min.", "BoltzTraP2, band interpolation and Boltzmann transport (74 atoms, 8 bands, 299 irreducible k-points): 3 s on 4 vCPUs (AMD EPYC).", "Together these used 98 vCPU-minutes."]}}